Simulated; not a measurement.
{"formula": "BaSrPdGa", "space_group": "R3m", "property": "plasma frequency and Fermi velocity", "method": {"name": "r²SCAN+rVV10", "program": "The DFT code and BoltzTraP2 26.3.1", "known_error": "In our tests on 28 metals, its plasma frequencies missed the measured ones by 13% in the median and were mostly too high, most of all in the magnets Fe and FeSn, at 1.7 and 2.6 times the measured."}, "notes": ["BoltzTraP2 interpolated the bands from 169 irreducible k-points. The sums over the Fermi surface are at 300 K, without spin–orbit coupling. The plasma frequency is Drude's, unscreened. All electrons are taken to have one mean free path λ, which isn't calculated. Correlations that make electrons heavier are left out.", "These are the figures of the magnetic order that is given, and can change much with that order."], "caution": "The crystal's structure or ground state is in some doubt; see the notes after the results.", "values": {"plasma_frequency_eV": 3.34, "rms_fermi_velocity_1e5_m_per_s": 4.19, "resistivity_times_mean_free_path_1e-16_ohm_m2": 20.1, "lowest_plasma_frequency_eV": 2.82, "highest_plasma_frequency_eV": 3.57, "resistivity_times_mean_free_path_along_best_axis_1e-16_ohm_m2": 18.1, "resistivity_times_mean_free_path_along_worst_axis_1e-16_ohm_m2": 26.0, "spin_polarisation_of_current_percent": -14}, "structure": {"cell": {"a": 4.468, "c": 24.705}, "sites": [["Ba", "3a", 0, 0, 0], ["Sr", "3a", 0, 0, 0.1687], ["Pd", "3a", 0, 0, 0.4204], ["Ga", "3a", 0, 0, 0.7554]], "relaxed_in": "r²SCAN+rVV10", "starting_structure": "a calculated one from the Alexandria database"}, "ground_state": {"method": "r²SCAN+rVV10", "program": "dft", "energy_above_hull_meV_per_atom": 35, "magnetic_order": "ferromagnetic", "kind_of_order_is_decided_in_this_method": false}, "notes_on_the_results": {"notes": ["The plasma frequency is 3.57 eV in the ab plane and 2.82 along c, with a root mean square of 3.34.", "The resistivity times λ is 18.1 × 10⁻¹⁶ Ω m² in the ab plane and 26.0 along c, with a harmonic mean of 20.1.", "The mean plasma frequency is 2.19 eV for the majority spin and 2.52 eV for the minority spin, which add in squares. In these sums the two spins have 0.31 and 0.56 states per eV and atom, with root-mean-square velocities of 4.62 and 3.93 × 10⁵ m/s. With one relaxation time, the current's spin polarisation is 14%, in favour of the minority spin.", "The remaining notes are on the crystal's structure and ground state.", "The magnetic order is undecided, since no order with opposed spins was tried. DFT often gives a metal weak moments that the real one lacks, so this one's may not be real."]}, "run_times": {"this_property": ["r²SCAN+rVV10 single point with band energies, 3 runs (4 atoms, 1,728 k-points, spin-polarised): from 29 s (bands at 66 k-points) to 42 s (bands at 320 k-points) on 16 vCPUs (AMD EPYC), summing to 1.7 min.", "BoltzTraP2, band interpolation and Boltzmann transport, 2 runs (4 atoms, 6 bands): 7 s (66 irreducible k-points) and 9 s (169 irreducible k-points) on 4 vCPUs (AMD EPYC).", "Together these used 28 vCPU-minutes."]}}